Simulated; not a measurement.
{"formula": "Sm2Te4O11", "space_group": "C2/c", "property": "relaxed structure and formation energy", "method": {"name": "r²SCAN", "program": "our DFT code", "known_error": "On compounds of trivalent lanthanides with 4f in the core in our tests, it missed measured volumes by 1.5% and five formation enthalpies by 0.1 eV per atom on average. Its competing phases and elements may have used any of our builds. Put on one zero, their energies agreed within 0.13 meV per atom in nine of ten, but about one magnetic run in fifty ended in another state."}, "notes": ["A learned potential took the relaxation's first steps, and DFT finished it. No distortion of lower symmetry was looked for, except any that an order of spins or orbitals brings, so the crystal may be unstable against one.", "The values with spin–orbit coupling rest on a further run, with no atom moved. All the others leave it out. In our tests on six compounds, our DFT code and VASP differed by 0.01 eV per atom on average in the coupling's effect on the formation energy.", "The hull is built from a list of measured and predicted phases of these elements, in the same method. Most of those were relaxed by a learned potential and then loosely by DFT, which in a few left the potential's cell as it was.", "A label such as Te1 counts that element's sites, in the structure's order.", "The formation energy is relative to rhombohedral Sm, trigonal Te and O₂ molecules.", "Our list of phases has no other structure of this formula, so none was compared.", "Sm is calculated as trivalent, with its 4f electrons held in the core, so their moment and levels are left out. Its PAW file is pslibrary's, regenerated with an added f projector that was set by agreement with VASP.", "Holding 4f in the core leaves false steps in formation energy from one lanthanide to the next. In our tests against measurement, and relative to La₂O₃, the sesquioxides in plain r²SCAN are bound too weakly by 0.4 eV for each Pr, 0.25 for Nd and 0.1 for Sm, and too strongly by up to 0.1 for Tb to Er and 0.2 for Tm. Gd's and Lu's, with 4f in the valence, are 0.15 and 0.2 too weak on that scale. The steps are smaller in alloys. The energy above the hull mostly cancels these steps. A frozen 4f shell overstates the lanthanides' contraction. In our r²SCAN tests against measured cells, insulators' volumes were typically 2% too large with Pr or Nd and 1 to 2% too small with Dy to Tm, against 0.5% too large with Y, La or Lu. Sm's empty 4f level may really lie below the conduction band, and narrow the gap.", "The gap in r²SCAN is usually too narrow, unless a real 4f level lies inside it.", "Its values with spin–orbit coupling are our DFT code's without it, plus the changes that VASP finds in r²SCAN, since our DFT code can't add it with our PAW files that hold 4f electrons in the core."], "values": {"formation_energy_eV_per_atom": -1.981, "energy_above_hull_meV_per_atom": 0, "band_gap_eV": 3.82, "gap_is_direct": false, "least_direct_gap_eV": 3.99, "density_g_per_cm3": 6.39, "volume_Å3_per_atom": 15.09, "magnetic_order_without_4f_moments": "none", "formation_energy_with_spin_orbit_eV_per_atom": -1.968, "band_gap_with_spin_orbit_eV": 3.79, "least_direct_gap_with_spin_orbit_eV": 3.96, "dimensions_of_bonding": 3, "is_polar": false, "nearest_neighbours_Å": {"Te–O": 1.84, "Sm–O": 2.33}, "neighbours": {"Sm": "8 O at 2.33 to 2.57 Å", "Te1": "4 O (3 at 1.84 to 2.00 and 1 at 2.38 Å)", "Te2": "3 O (1 at 1.87, 1 at 1.88 and 1 at 1.90 Å) [TeO₃ trigonal pyramid]", "O1": "2 Te at 2.00 Å (142° apart)", "O2, O3 and O5": "1 Te at 1.87 to 1.90 Å and 2 Sm at 2.33 to 2.57 Å", "O4": "1 Te at 1.84 Å and 1 Sm at 2.34 Å", "O6": "2 Te at 1.90 and 2.38 Å and 1 Sm at 2.48 Å"}, "shortest_distances_of_other_pairs_Å": {"Sm–Sm": 3.82}, "lowest_mixture_of_other_formulas": [{"formula": "Sm2Te5O13", "space_group": "P-1", "share_of_atoms": 0.84, "formation_energy_eV_per_atom": -1.84, "structure_is_by_analogy": true}, {"formula": "Sm2TeO6", "space_group": "P2_12_12_1", "share_of_atoms": 0.151, "formation_energy_eV_per_atom": -2.748, "structure_is_from": "the Materials Project"}, {"formula": "Te", "share_of_atoms": 0.008}], "energy_above_that_mixture_meV_per_atom": -20}, "measured": ["Measured at 298 K: a = 12.569 Å, b = 5.179 Å, c = 16.211 Å and β = 106.04° (Zeitschrift für Kristallographie - New Crystal Structures 220, 131, 2005; COD 8102898). The relaxed volume is 1.2% larger. In the measured cell, the relaxed fractional coordinates put every atom within 0.05 Å of its measured place.", "Measured: volume 14.91 Å³/atom (298 K, diffraction)."], "structure": {"cell": {"a": 12.563, "b": 5.202, "c": 16.299, "beta": 105.55}, "sites": [["Sm", "8f", 0.118, 0.2465, 0.037], ["Te", "8f", 0.1198, 0.2233, 0.6997], ["Te", "8f", 0.1304, 0.2197, 0.3736], ["O", "4e", 0, 0.6519, 0.25], ["O", "8f", 0.0245, 0.0887, 0.5982], ["O", "8f", 0.0718, 0.3831, 0.4542], ["O", "8f", 0.1462, 0.4471, 0.1694], ["O", "8f", 0.2078, 0.0418, 0.9445], ["O", "8f", 0.2525, 0.4337, 0.3733]], "relaxed_in": "r²SCAN", "before_relaxation": {"source": "a measured one from the Crystallography Open Database", "space_group": "C2/c", "cell": {"a": 12.569, "b": 5.179, "c": 16.211, "beta": 106.04}, "sites": [["Sm", "8f", 0.1188, 0.2459, 0.0372], ["Te", "8f", 0.1205, 0.2266, 0.7016], ["Te", "8f", 0.1291, 0.2208, 0.3723], ["O", "4e", 0, 0.6488, 0.25], ["O", "8f", 0.0267, 0.0911, 0.5995], ["O", "8f", 0.0717, 0.3815, 0.454], ["O", "8f", 0.148, 0.4449, 0.171], ["O", "8f", 0.2061, 0.041, 0.9435], ["O", "8f", 0.2498, 0.4354, 0.3707]]}}, "notes_on_the_results": {"notes": ["Through its 8 O, Sm shares edges with 3 Sm and 1 Te, and corners with 7 Te. Through its 4 O, Te1 shares an edge with 1 Sm, and corners with 2 Sm and 2 Te (Te–O–Te 117 to 142°). Through its 3 O, Te2 shares corners with 5 Sm and 1 Te (Te–O–Te 117°).", "The relaxed crystal is itself among the listed phases, one from the Materials Project, and the Materials Project or the COD lists a sample in its space group.", "No moments survive from a start with parallel spins.", "The band gap is indirect, from Γ to a point near k = (0, 0.57, 0). The least direct gap lies at a point near k = (1, 0.39, 0). Here k is in the reciprocal axes of the conventional cell.", "In VASP's r²SCAN, the gap with spin–orbit coupling is 3.78 eV, against 3.81 eV without it."]}, "run_times": {"relaxation_and_ground_state": ["The learned potential PET-OMat, first guess at the structure, which DFT may not use (34 atoms): 11 s on 4 vCPUs (AMD EPYC).", "Our DFT code, r²SCAN single point, 2 runs (34 atoms): 15 s (25 k-points, spin-polarised) and 22 s (98 k-points) on 16 vCPUs (AMD EPYC).", "Our DFT code, r²SCAN relaxation (34 atoms, 25 k-points, 9 steps): 23 s on 16 vCPUs (AMD EPYC).", "Our DFT code, r²SCAN single point with band energies, 2 runs (34 atoms, 25 k-points): 14 s (bands at 23 k-points) and 22 s (bands at 48 k-points) on 16 vCPUs (AMD EPYC)."]}}